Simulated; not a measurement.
{"formula": "MnV2TeO7", "space_group": "P-1", "property": "pair of antisites", "of": {"defect": "Mn and V on each other's sites", "charge": 0}, "method": {"name": "r²SCAN+U (U = 1.7 eV on Mn and 1 eV on V) supercell, relaxed in a fixed cell", "program": "dft", "known_error": "It wasn't checked against measurement; in our tests larger cells changed it by up to 0.52 eV, and may change it by more where the two atoms aren't neighbours or leave their sites."}, "notes": ["Two nearby atoms of unlike elements, from among Mn, Te and V, were exchanged in a ferromagnetic supercell of 88 atoms that repeats every 10.8 Å, and all atoms were relaxed in the fixed cell.", "Only the neutral defect was calculated, though in a crystal with a gap a charged one may cost less.", "An element's sites are numbered in the order in which the structure lists them.", "The values leave out spin–orbit coupling.", "The remaining notes are on the crystal's structure and ground state.", "In our tests on oxides, the gap in r²SCAN with a U missed measured ones by 0.5 eV on average, and was about as often too wide as too narrow.", "r²SCAN+U can choose the wrong magnetic order, or give one to a crystal that really has none."], "caution": "Some of these results are doubtful; see the notes after them.", "values": {"energy_to_exchange_two_nearby_atoms_eV": 1.0}, "structure": {"cell": {"a": 6.71, "b": 6.906, "c": 7.843, "alpha": 94.22, "beta": 113.66, "gamma": 114.83}, "sites": [["Mn", "2i", 0.0573, 0.4322, 0.3213], ["V", "2i", 0.0081, 0.0671, 0.8268], ["V", "2i", 0.4737, 0.6129, 0.8306], ["Te", "2i", 0.4452, 0.8088, 0.2143], ["O", "2i", 0.0529, 0.1317, 0.3474], ["O", "2i", 0.1542, 0.7568, 0.2463], ["O", "2i", 0.2345, 0.0911, 0.0852], ["O", "2i", 0.2509, 0.595, 0.6173], ["O", "2i", 0.2888, 0.7251, 0.9417], ["O", "2i", 0.3224, 0.3181, 0.8667], ["O", "2i", 0.3538, 0.5147, 0.2457]], "relaxed_in": "r²SCAN+U (U = 1.7 eV on Mn and 1 eV on V)", "starting_structure": "a measured one from the Crystallography Open Database"}, "ground_state": {"method": "r²SCAN+U", "program": "dft", "energy_above_hull_meV_per_atom": 0, "magnetic_order": "ferromagnetic"}, "notes_on_the_results": {"notes": ["The cheapest pair is Mn–V1 (3.34 Å), whose exchange takes 1.00 eV.", "The mean distance to the atoms that were nearest to each site goes from 2.16 to 1.99 Å with V on Mn's site (6 O, which end at 1.65 to 2.22 Å) and from 1.65 to 2.00 Å with Mn on V1's site (1 O). Those atoms are each site's nearest before the swap, and needn't be so afterwards. The distances that shorten by 0.4 Å or more, to under 3.6 Å, are 1 O–V from 2.09 to 1.65 Å, 1 O–Te from 2.88 to 2.36 Å, 1 O–O from 3.11 to 2.70 Å and 1 O–O from 3.38 to 2.86 Å.", "The exchanged atoms' moments: V +0.9 μB, against +0.8 on its own site; Mn +4.0 μB, against +4.1 on its own site. Each is counted in a sphere whose size follows the atom's shortest bond, so part of a change can come from that. The crystal's gap in r²SCAN+U is 1.38 eV, and the swap leaves no level deep in it, and no free electrons or holes. Its empty levels lie down to about 0.3 eV under the conduction band.", "With a U, electrons can settle in several states. Those beside the swap weren't fully searched, and no start moved an electron between atoms, so a lower state may have been missed.", "A learned potential (PET-OMat) gave DFT its first guesses. It also pushed the atoms around this pair to look for other minima, and the lowest that it reached in that way led DFT to the same energy as another starting structure. Also relaxed: Mn–V2 (3.56 Å), 0.04 eV higher; Mn–V2 (3.13 Å), 0.15 eV higher; Te–V1 (3.56 Å), 1.52 eV higher. Further pairs were relaxed only with that potential, which puts Te–V1 (3.40 Å), Mn–Te (3.26 Å), Te–V2 (3.20 Å) and Te–V2 (3.32 Å) higher, though it can misrank them."]}, "run_times": {"this_property": ["The learned potential PET-OMat, relaxations of a supercell with an antisite pair (88 atoms, 8 defect positions): 2.2 min on 16 vCPUs (Intel Xeon).", "r²SCAN+U relaxation in a fixed cell, 6 runs (88 atoms, 8 k-points, spin-polarised): from 99 s (8 steps) to 3.0 min (11 steps) on 16 vCPUs, summing to 14 min.", "r²SCAN+U single point, 14 runs (spin-polarised): from 13 s (22 atoms, 72 k-points) to 2.1 min (88 atoms, 18 k-points) on 16 vCPUs, summing to 15 min.", "Together these used 8.2 vCPU-hours.", "Its runs, timed or not, include those on the perfect crystal."]}}